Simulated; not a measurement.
{"formula": "AgInTiS3", "space_group": "Cmcm", "property": "band gap under pressure", "method": {"name": "r²SCAN, from cells of slightly less and more volume with the shape and atoms relaxed, at 0 K", "program": "dft", "known_error": "In our tests of r²SCAN on nine mostly stiff crystals without moments, the gap's dE/d ln V was on average 1.0 eV from the measured one and its dE/dP 7 meV per GPa, though a soft crystal's error per GPa can be many times that."}, "notes": ["The remaining notes are on the crystal's structure and ground state.", "r²SCAN puts Cu's and Ag's filled d levels too high, so such a compound's gap is typically 0.6 to 1.1 eV too narrow, and can close."], "values": {"gap_slope_with_pressure_meV_per_GPa": -37.7, "gap_slope_with_log_volume_eV": 2.03, "least_direct_gap_slope_with_log_volume_eV": 2.03, "hydrostatic_bulk_modulus_GPa": 53.9}, "structure": {"cell": {"a": 3.495, "b": 15.284, "c": 9.709}, "sites": [["Ag", "4c", 0, 0.3066, 0.25], ["In", "4c", 0, 0.6625, 0.25], ["Ti", "4a", 0, 0, 0], ["S", "4c", 0, 0.0356, 0.25], ["S", "8f", 0, 0.3915, 0.0318]], "relaxed_in": "r²SCAN", "starting_structure": "a calculated one from the Open Quantum Materials Database"}, "ground_state": {"method": "r²SCAN", "program": "dft", "energy_above_hull_meV_per_atom": 97, "band_gap_eV": 0.07, "magnetic_order": "none"}, "notes_on_the_results": {"notes": ["With 1% less and more volume (steps of 0.01 in ln V), and the shape and atoms relaxed, the pressure changes by +0.55 and −0.53 GPa, which is a bulk modulus of 53.9 GPa. Each 1% of volume changes a by 0.30%, b by 0.63% and c by 0.07%.", "The r²SCAN gap changes by −20 meV when squeezed and by +20 meV when stretched, so dE/d ln V is 2.03 eV and dE/dP is −37.7 meV per GPa.", "The gap stays direct, so the least direct gap has nearly the same slope."]}, "run_times": {"this_property": ["r²SCAN relaxation in a fixed cell, 8 runs (12 atoms, 192 k-points): from 6 s (1 step) to 19 s (5 steps) on 16 vCPUs, summing to 1.7 min.", "r²SCAN single point with band energies, 3 runs (12 atoms, 180 k-points, bands at 181 k-points): 10 to 12 s each on 16 vCPUs (AMD EPYC), summing to 32 s.", "Together these used 35 vCPU-minutes."]}}